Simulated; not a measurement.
{"formula": "InGa2Ge", "space_group": "R-3m", "property": "orbital make-up of the electronic states", "method": {"name": "r²SCAN, with Löwdin's projections of the states", "program": "our DFT code", "known_error": "In our tests on 61 crystals, our DFT code and VASP agreed within 0.05 eV on a centre and 1 point on a share nine times in ten, but another choice of orbitals often changes a share by 10 to 60% of itself, and typically moves a centre by 0.1 eV, or by 0.3 for an early metal's d and 0.7 for a metal's p."}, "notes": ["Our DFT code projects the states on free atoms' orbitals, made orthogonal by Löwdin's method, and our own script averages over energy, so counts and shares are approximate.", "A shell's centre is the mean energy of the middle 80% of its filled states, over all its element's atoms, and its marks are the means around their 10% and 90% points. Its count includes its share of the bonds, so a formally empty shell has one too.", "Energies are from the Fermi level, and states are counted down to −17 eV. A shell may have gaps between its marks, so its centre is a mean and needn't be a level. Weight in a distant band can pull a mark far out, and the centre too.", "Densities of states are of both spins, and are converged to about 5%, except beside narrow peaks and in dips. Those at the Fermi level are averaged over about 0.1 eV, so beside a steep edge they take in its tail.", "The rest of the states lies in shells that aren't named, such as most elements' outer s, or in no orbital, as between the atoms.", "These states are calculated without spin–orbit coupling, which would split In 5p."], "caution": "The crystal's structure or ground state is in some doubt; see the notes after the results.", "values": {"filled_shells": {"In 5s": {"electrons_per_atom": 1.3, "centre_eV": -4.65, "lower_mark_eV": -8.1, "upper_mark_eV": -1.2}, "In 5p": {"electrons_per_atom": 1.5, "centre_eV": -3.62, "lower_mark_eV": -8.6, "upper_mark_eV": -0.5}, "Ga 4s": {"electrons_per_atom": 1.2, "centre_eV": -5.75, "lower_mark_eV": -10.1, "upper_mark_eV": -1.6}, "Ga 4p": {"electrons_per_atom": 1.9, "centre_eV": -3.83, "lower_mark_eV": -9.7, "upper_mark_eV": -0.6}, "Ge 4s": {"electrons_per_atom": 1.3, "centre_eV": -8.35, "lower_mark_eV": -11.3, "upper_mark_eV": -3.2}, "Ge 4p": {"electrons_per_atom": 2.7, "centre_eV": -3.36, "lower_mark_eV": -7.7, "upper_mark_eV": -0.6}}, "states_at_the_fermi_level_per_eV_per_atom": 0.43, "mean_states_per_eV_per_atom_in_ranges_from_the_fermi_level": {"−1.5 to 0 eV": 0.41, "−0.3 to 0 eV": 0.43, "0 to 0.3 eV": 0.42, "0 to 1.5 eV": 0.4}, "shares_at_the_fermi_level_percent": {"Ga 4p": 36, "Ge 4p": 24, "In 5p": 21, "Ga 4s": 10, "In 5s": 6, "Ge 4s": 3, "the rest": 2}, "states_at_the_fermi_level_per_eV_per_atom_of_its_element": {"In 5s": 0.097, "In 5p": 0.36, "Ga 4s": 0.083, "Ga 4p": 0.31, "Ge 4s": 0.045, "Ge 4p": 0.41}}, "structure": {"cell": {"a": 3.898, "c": 19.579}, "sites": [["In", "3a", 0, 0, 0], ["Ga", "6c", 0, 0, 0.2348], ["Ge", "3b", 0, 0, 0.5]], "relaxed_in": "r²SCAN", "starting_structure": "a calculated one from the Alexandria database"}, "ground_state": {"method": "r²SCAN", "program": "our DFT code", "energy_above_hull_meV_per_atom": 125, "magnetic_order": "none"}, "notes_on_the_results": {"notes": ["Within 1.5 eV of the Fermi level the density of states, per eV and atom and averaged over about 0.1 eV, is highest (0.48) at the lower end of that range. Within 1.5 eV of the Fermi level it is lowest (0.32) at +0.80 eV.", "The remaining notes are on the crystal's structure and ground state.", "The crystal's relaxation moved far from the starting structure."]}, "run_times": {"this_property": ["Our DFT code, r²SCAN single point with density of states (4 atoms, 11×11×11 k-mesh, 20×20×20 k-mesh for the density of states): 12 s on 16 vCPUs (AMD EPYC)."]}}